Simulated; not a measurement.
{"defect": "Ga in place of Al", "place": "3.1 Å into the amorphous Al₂O₃ from interface 2, the N face, (000-1), of Al₀.₂₅Ga₀.₇₅N under Al₂O₃", "stack": "Al₂O₃ on Al₀.₂₅Ga₀.₇₅N(0001)", "series": ["Ga on the Al site of amorphous Al₂O₃ in a stack of Al₂O₃ on Al₀.₂₅Ga₀.₇₅N(0001), by its depth at interface 2, the N face, (000-1), of Al₀.₂₅Ga₀.₇₅N under Al₂O₃"], "model": "The clean cell has 285 atoms and is 11.5 × 11.5 Å in the plane. It repeats 13 Å of Al₀.₂₅Ga₀.₇₅N and 11 Å of amorphous Al₂O₃, with no vacuum. The cell is a periodic stack of 13 Å of Al₀.₂₅Ga₀.₇₅N(0001), at GaN's r²SCAN lattice in the plane, and 11 Å of amorphous Al₂O₃, of about 3.2 g/cm³. The alloy's Al atoms lie at random, while its band edges are those of an ordered crystal. The channel's two faces have 12 N–Al, 10 Ga–O, 4 Al–O, 3 N–H and 1 Ga–H bonds. The film has just enough oxygen to close every shell. The learned potentials NEP89 and PET-MAD melted the film and cooled it over about 110 ps, with restraints that kept the faces' chosen bonds, the layers and a small dipole, and hindered its crystallising. It was chosen from several such quenches for a clean gap and a weak field in the channel, in r²SCAN, as Al₂O₃ on GaN(0001), whose elements were then changed. r²SCAN made and undid 24 defects in it, to let it settle, and relaxed its atoms and its period. A real interface has many local structures, and this is only one model. The disorder of so small a cell leaves a built-in field of about 0.6 V/nm in the film, in HSE06, which shifts its levels with depth. The Al₂O₃ has partly ordered, following the crystal, with its O in five planes, so it is no true glass, though its band edges are taken as the glass's.", "method": "Plane-wave PAW DFT in our DFT code, with waves that fade out about a cutoff of 510 eV and end at 561, the one k-point (¼, ¼, ¼) and 0.01 eV of Gaussian smearing. The meta-GGA r²SCAN and the screened hybrid HSE06 each relaxed all the atoms, at a fixed lattice. The learned potential PET-MAD, which knows no charge, relaxed 48 starts near this site and proposed 9 forms. Rough neutral single points, and then the relaxed states' orbitals, suggested which charges could be stable with the Fermi level between about -0.8 and 4.7 eV on HSE06's scale below. No charge past ±4 was tried, nor past ±2 in a cell that differs from the clean one only by an O atom or an added H. r²SCAN relaxed the likeliest forms, and some that were built by rule, with the charge +2, +1, 0 or −1. In each charge that it held, it also relaxed any new form among the lowest two that another learned potential found from those forms and 32 or more distortions. That search had two rounds, whose starts and forms are counted together, repeats included. The second had more and other distortions, and handed up to twice as many forms to r²SCAN. HSE06 relaxed the lowest of them and further starts, with the charge 0 or −1. Each charge's lowest state was then solved again, in every functional, with a free spin and a search for lower electronic states. A charge counts only if it stays at the defect. Its periodic images are removed by this study's own solution of Komsa and Pasquarello's model, with a Gaussian charge and a fitted dipole between layers of calculated permittivity, lined up at the far atoms. As a check, HSE06 relaxed each state again in a cell of twice the area, without that search. A layer's band edges are calculated apart, in the same functional on a k-mesh, and lined up by the potential at its inner atoms. They are the bulk material's, and lack a thin layer's confinement, though a monolayer's are those of the lone sheet. A crystal's have r²SCAN's shift from spin–orbit coupling, which nothing else has, and a glass's lie in the tails of its bands. No energy has vibrations or temperature.", "known_errors": "Against 10 measured levels of dangling bonds at Si and SiC under SiO₂, HSE06 was 0.58 eV off on average (28% of the gap). That failed our check, as it did no better between like cases than predicting no change. On Si its +1/0 levels were on average 0.31 eV too low (28%), and its 0/−1 levels 0.13 eV too high (12%). On SiC those of a C adatom over a second-layer C, which may not be the measured centre, were 2.01 eV too high (62%). On the hollow site, which was tried afterwards, its +1/0 level was 0.43 eV too low (13%), and its 0/−1 level 0.92 eV too high (28%). Against 46 measured levels of main-group defects in bulk crystals, placed in the middle of such stacks' channels, HSE06 gave a value for 43, and was 0.13 eV off on average (7% of the gap). That missed our marks, but beat predicting no change between like cases. Against 24 measured levels of transition metals placed likewise, HSE06 was 0.18 eV off on average (13% of the gap). That passed our check. Against 9 measured levels in insulators, which are less surely assigned, HSE06 gave a value for 7, and was 0.54 eV off on average (8% of the insulator's calculated gap), mostly too low. That missed our marks, but beat predicting no change between like cases. Against 36 measured valence offsets at insulators, HSE06 was 0.73 eV off on average (36% of their size), mostly too low. That missed our marks, but beat predicting no change between like cases. HSE06's isotropic hyperfine couplings were a median of 22% from 9 measured ones. That missed our marks, but beat predicting no change between like cases. This stack's HSE06 barrier for holes from Al₀.₂₅Ga₀.₇₅N into amorphous Al₂O₃, at its (0001) face, is 0.77 eV (77%) under the median of 2 laboratories' measurements. This stack's HSE06 barrier for electrons from Al₀.₂₅Ga₀.₇₅N into amorphous Al₂O₃, at its (0001) face, is 0.64 eV (30%) under one laboratory's measurement. A 4×4 k-mesh moved r²SCAN's formation energies of seven defects by up to 0.03 eV (about 1%) in a stack on Si that is 12 Å wide, and a Si vacancy's by 0.18 eV (about 5%) in one of 11 Å. The search for forms had one round unless the method says two, and it can miss a lower one, above all in a glass. After one round, a harder search put some charge over 0.1 eV lower in r²SCAN in 18 of 70 random defects, by 0.55 eV on average (19% of those formation energies) and up to 1.3. After two, a third round did so in 8 of 50 others, by 0.47 eV on average (23% of those formation energies) and up to 1.0. A state with fewer than two unpaired electrons had our DFT code's light search for lower electronic states, and its standard one lowered none of 180 such states. In 139 defects, VASP's r²SCAN levels on the same structures differed by 0.02 eV on average (0.8% of the first layer's HSE06 gap).", "notes": ["None of the other charges that were tried gave HSE06 a deep level in that range. This cell can't show a shallow level.", "The defect may have further levels in its own layer's wider gap, since a charge whose orbital lies in the bands of Al₀.₂₅Ga₀.₇₅N can't be kept on it here."], "conventions": "Edges, levels and orbitals count from each functional's own valence edge of Al₀.₂₅Ga₀.₇₅N, where that layer comes nearest to the defect. A formation energy has the Fermi level there, and exchanges atoms with α-Ga and fcc Al. A solid element has its r²SCAN structure, a dense k-mesh, and no spin unless it's Cr, Mn, Fe, Co or Ni. A hybrid's energy for a metal is a doubtful zero, as the program often warned there of an unstable state, and its search lowered Co and Ni by 0.1 to 0.3 eV an atom. Atoms keep their numbers in the clean stack. The near atoms' places count from the defect's centre, with z across the layers. Each is at its periodic image nearest that, so a bond may cross the cell's edge. An IAO charge is an atom's charge in our DFT code's intrinsic atomic orbitals.", "the_site_in_the_clean_stack_in_HSE06": {"atoms": [{"atom": "Al236", "bonds_angstrom": ["O 1.707", "O 1.707", "O 1.753", "O 1.776"], "bond_angles_degrees": [90.7, 102.9, 110.6, 111.9, 112.8, 125.1], "iao_charge": 1.37}]}, "band_edges_eV": {"HSE06": {"Al₀.₂₅Ga₀.₇₅N": {"valence": 0.0, "conduction": 3.71}, "amorphous Al₂O₃": {"valence": -0.78, "conduction": 4.65}}, "HISS": {"Al₀.₂₅Ga₀.₇₅N": {"valence": 0.0, "conduction": 4.6}, "amorphous Al₂O₃": {"valence": -1.02, "conduction": 5.48}}, "TASK": {"Al₀.₂₅Ga₀.₇₅N": {"valence": 0.0, "conduction": 3.67}, "amorphous Al₂O₃": {"valence": -0.6, "conduction": 5.52}}, "r²SCAN": {"Al₀.₂₅Ga₀.₇₅N": {"valence": 0.0, "conduction": 2.89}, "amorphous Al₂O₃": {"valence": -0.53, "conduction": 3.84}}, "G₀W₀ from HSE06, in the bulk crystal, on HSE06's scale, with no like correction to the defect's levels": {"known_error": "G₀W₀'s edges aren't shown to be better than the hybrids'. It has no vertex terms or vibrations, its gap of Si is 1.41 eV, or 26% over the 1.12 measured at room temperature, and a start from r²SCAN made seven crystals' gaps 6 to 15% narrower.", "Al₀.₂₅Ga₀.₇₅N": {"valence": -0.83, "conduction": 3.65}}}, "lowest held charges as the Fermi level rises through the gap of Al₀.₂₅Ga₀.₇₅N": {"HSE06": ["0"], "HISS": ["0"], "TASK": ["0"], "r²SCAN": ["0"]}, "charge_states": [{"charge": "0", "formation_energy_eV": {"HSE06": 3.15, "HISS": 3.29, "r²SCAN": 3.23}, "in_HSE06": {"net_spin_moment_mu_B": 0, "atoms": [{"atom": "Ga286", "bonds_angstrom": {"O266": 1.765, "O184": 1.775, "O229": 1.828, "O216": 1.878}, "bond_angles_degrees": [87.9, 101.5, 109.4, 111.7, 112.5, 128.2], "iao_charge": 1.17}], "new_bonds_angstrom": {"O184–Ga286": 1.78, "O216–Ga286": 1.88, "O229–Ga286": 1.83, "O266–Ga286": 1.77}, "largest_move_of_a_host_atom_angstrom": {"within 5 Å": 0.1, "beyond": 0.02}, "included_correction_for_periodic_images_eV": 0.0, "near_atoms_angstrom": {"Ga286": [0.0, 0.0, 0.0], "O266": [1.63, 0.49, -0.47], "O184": [-0.64, -1.64, 0.17], "O229": [-1.26, 1.19, -0.58], "O216": [0.11, 0.08, 1.87], "Al183": [-0.5, -1.59, 2.13], "Al247": [-0.4, 2.23, -1.72], "Al241": [-2.08, -2.0, -0.71], "Al259": [1.62, 0.83, 2.38], "O185": [0.87, -1.37, -2.66], "Al194": [-3.06, 1.01, -0.44], "Al244": [2.29, 2.31, -0.08], "Al240": [3.21, -0.33, -0.68], "O258": [0.93, 3.02, -0.99], "O210": [1.72, 2.43, 1.64], "O175": [-1.81, -1.61, -2.42], "O187": [0.9, -2.73, 1.98]}}, "change of HSE06's formation energy in a cell of twice the area, eV": 0.0, "higher_forms_without_the_electronic_search": {"r²SCAN": [{"eV_higher": 0.34, "net_spin_moment_mu_B": 0, "new_bonds_angstrom": {"O184–Ga286": 1.82, "Al186–O256": 2.14, "O216–Ga286": 1.92, "O229–Ga286": 1.82, "Al247–O265": 1.89, "O266–Ga286": 1.78}, "broken_bonds_angstrom": {"Al173–O265": 3.0, "Al247–O256": 3.53}}, {"eV_higher": 0.78, "net_spin_moment_mu_B": 0, "new_bonds_angstrom": {"O184–Ga286": 1.77, "O185–Ga286": 1.91, "O237–Ga286": 1.99, "Al240–O281": 2.26, "O266–Ga286": 1.79}, "broken_bonds_angstrom": {"O237–Al240": 2.76}}]}}], "to_add_to_HSE06's_formation_energies_eV": {"with Al from amorphous Al₂O₃ that is in equilibrium with the element O": -7.49}, "charges_tried_and_not_held": {"HSE06": {"−1": "an electron lay in the stack's own empty states, wholly or in part"}, "r²SCAN": {"+2": "a hole lay in the stack's own filled states, wholly or in part", "+1": "the charge or a change of bonds went elsewhere in the stack", "−1": "an electron lay in the stack's own empty states, wholly or in part"}}, "agreement_of_the_functionals": {"formation_energies_of_one_sign": "1 of 1"}, "run_times": ["r²SCAN relaxation in our DFT code (285 atoms): 55 s on 16 vCPUs (AMD EPYC).", "search of the defect's forms with the learned potential PET-MAD, 2 runs (285 atoms): 161 to 389 s each on 16 vCPUs (AMD EPYC, Intel Xeon).", "r²SCAN single point with a search for lower states in our DFT code (285 atoms): 111 s on 16 vCPUs (AMD EPYC).", "r²SCAN rough single points on the proposed forms in our DFT code, 3 runs (285 atoms): 47 to 162 s each on 16 vCPUs (AMD EPYC, AMD EPYC 9755, Intel Xeon 6975P-C).", "r²SCAN relaxation in our DFT code, 11 runs (285 atoms): 11 to 24 s each on one H100.", "relaxations with a learned potential, and not DFT, 2 runs (285 atoms): 9 to 15 s each on one shared H100.", "r²SCAN single point with a search for lower states in our DFT code (285 atoms): 15 s on one H100.", "HSE06 relaxation in our DFT code (285 atoms): 322 s on 16 vCPUs (AMD EPYC).", "HSE06 single point with a search for lower states in our DFT code (285 atoms): 36 s on one H200.", "HSE06 relaxation in our DFT code, 3 runs (285 to 570 atoms): 17 to 36 s each on one H100.", "HSE06 single point with a search for lower states in our DFT code (285 atoms): 43 s on one H100.", "HISS single point with a search for lower states in our DFT code (285 atoms): 70 s on one H100.", "HISS single point with a search for lower states in our DFT code (285 atoms): 59 s on one H200.", "TASK single point with a search for lower states in our DFT code (285 atoms): 13 s on one H100.", "TASK single point with a search for lower states in our DFT code (285 atoms): 141 s on 16 vCPUs (AMD EPYC).", "HSE06 relaxation in our DFT code (570 atoms): 31 s on one H200."]}